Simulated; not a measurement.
{"formula": "MgHgSn2P4", "space_group": "I-4", "property": "electric field gradients and quadrupole couplings", "method": {"name": "r²SCAN+rVV10", "program": "dft", "known_error": "These runs use's own PAW data, which differ from the ground state's."}, "notes": ["The gradients are for atoms at rest. Vzz is the tensor's principal value of largest size. A coupling is the size of eQVzz/h, for the isotope's tabulated quadrupole moment Q (Stone, IAEA, INDC(NDS)-0833, 2021). A site's number counts its element's sites in the structure's order.", "Spin–orbit coupling is left out, which can move the gradients at and beside Hg and Sn. In our tests it moved some heavy elements' by next to nothing, and Bi's in Bi₂Se₃ by over half.", "We haven't compared a gradient at Hg with measurement, so the known error doesn't cover it.", "The remaining notes are on the crystal's structure and ground state.", "Without spin–orbit coupling, a narrow gap in r²SCAN+rVV10 of a compound of Sb, Te, Hg or Tl can be too wide as well as too narrow."], "structure": {"cell": {"a": 5.889, "c": 11.505}, "sites": [["Mg", "2a", 0, 0, 0], ["Hg", "2c", 0, 0.5, 0.25], ["Sn", "2b", 0, 0, 0.5], ["Sn", "2d", 0, 0.5, 0.75], ["P", "8g", 0.2457, 0.2527, 0.6237]], "relaxed_in": "r²SCAN+rVV10", "starting_structure": "a calculated one from the Open Quantum Materials Database"}, "values": {"sites": {"Mg": {"Vzz_1e21_V_per_m2": 0.42, "asymmetry": 0.0, "isotope": "25Mg", "quadrupole_coupling_size_MHz": 2.02, "highest_NQR_line_MHz": 0.607}, "Hg": {"Vzz_1e21_V_per_m2": 3.26, "asymmetry": 0.0, "Vzz_axis": "along c", "isotope": "201Hg", "quadrupole_coupling_size_MHz": 30.5, "highest_NQR_line_MHz": 15.3}, "Sn1": {"Vzz_1e21_V_per_m2": 0.24, "asymmetry": 0.0}, "Sn2": {"Vzz_1e21_V_per_m2": -0.56, "asymmetry": 0.0}, "P": {"Vzz_1e21_V_per_m2": -7.36, "asymmetry": 0.56}}}, "ground_state": {"method": "r²SCAN+rVV10", "program": "dft", "energy_above_hull_meV_per_atom": 43, "magnetic_order": "none"}, "run_times": {"this_property": ["r²SCAN+rVV10 single point with electric field gradients (8 atoms, 200 k-points): 17 s on 4 vCPUs (Intel Xeon)."]}}